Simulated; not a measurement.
{"material": "amorphous C₈₀Si₂₀ at 3.101 g/cm³", "family": "covalent amorphous films", "design": {"base": "C", "second": "Si", "second_percent": 20, "third": null, "third_percent": 0, "fourth": null, "fourth_percent": 0, "packing": 105}, "nominal_atomic_percent": {"C": 80.0, "Si": 20.0}, "method": "One cell of this glass, which learned potentials quenched from the melt and DFT then relaxed. One cell's values scatter about the glass's. Springs hindered gas molecules from forming while it was hot, and where there is Si they also hinder any O from bonding to C or H. The density is an input. So fast a quench leaves far more dangling bonds than a real film has, and the composition may really crystallise or unmix. VASP then calculated the cells in r²SCAN+rVV10 at one k-point, without spin. A cell counts as relaxed if no force is over 0.15 eV/Å. A learned potential proposes how the ions follow a strain or a field, and directions in which it slides are pinned. That can leave one cell's modulus a fifth too high. The moduli are Voigt's averages, an upper bound. Neighbours are counted within 0.4 Å of the sum of their covalent radii but not across four-membered rings, and their means are over the atoms other than hydrogen. The mean bond length averages each kind of bond's median, and leaves out bonds to hydrogen. The formation energy is from the elements' crystals and molecules, whose runs had their own cutoff and k-meshes, with no correction. The electrons' responses are plain r²SCAN's. The spectrum is of independent electrons on a finer mesh, with the empty bands raised by HSE06's shift. The index is at 633 nm, from ε∞ in a finite field, with that spectrum's dispersion. A defect's absorption can pull a cell's index below √ε∞.", "check_against_measurements": {"summary": "Against measurements on deposited films, at their measured densities, this method's mean error, and its root-mean-square error in a change, were: Young's modulus 15% high and 31% (9 cases, and 4 with no value); index 31% high and 76% (10 cases, and 7 with no value); dielectric constant κ 4% low and 23% (13 cases, and 1 with no value). Over amorphous materials of all sorts, they were 1% high and 2% for 50 bond lengths, and 1% high and 13% for 53 coordination numbers. The index did no better than predicting no change. No formation energy or thermal conductivity was compared.", "properties": {"Young's modulus": {"bar": "missed, with an error in a change of 31%, against a bar of 22% and 143% for predicting no change", "least_change_taken_as_resolved": "37%"}, "dielectric constant κ": {"bar": "missed, with an error in a change of 23%, against a bar of 15% and 40% for predicting no change", "least_change_taken_as_resolved": "27%"}, "mean bond length": {"bar": "missed, with an error in a change of 2.7% among films, against a bar of 2% and 22% for predicting no change", "least_change_taken_as_resolved": "4%"}, "mean coordination number": {"bar": "missed, with an error in a change of 13% (15% among films), against a bar of 10% and 69% for predicting no change", "least_change_taken_as_resolved": "17%"}}, "failed": {"refractive index": "an error in a change of 76%, against a bar of 3.5% and 18% for predicting no change"}}, "atoms_in_the_cell": {"C": 80, "Si": 20}, "density_g_per_cm3": 3.101, "youngs_modulus_gpa": 449.811, "mean_coordination": 3.76, "mean_bond_length_angstrom": 1.676, "formation_energy_ev_per_atom": 0.616, "pressure_gpa": 10.919, "bulk_modulus_gpa": 257.42, "shear_modulus_gpa": 186.061, "failures": [], "structure_from_the_learned_potential": {"cubic_cell_side_angstrom": 9.342, "positions_angstrom": {"C": [[2.71, 0.289, 5.058], [0.242, 7.245, 7.249], [4.537, 5.239, 2.977], [2.298, 2.576, 1.313], [6.431, 6.501, 2.31], [0.249, 1.661, 8.299], [5.923, 5.128, 2.594], [6.594, 1.291, 0.785], [3.879, 6.564, 2.644], [0.955, 1.653, 3.251], [8.521, 5.807, 3.283], [2.14, 6.347, 8.284], [0.721, 3.16, 6.221], [4.543, 5.118, 4.437], [7.88, 5.745, 4.476], [2.352, 4.97, 1.122], [3.418, 0.594, 6.37], [8.06, 5.651, 0.794], [9.307, 5.924, 7.393], [7.68, 1.859, 2.998], [0.286, 3.899, 2.041], [0.56, 0.218, 6.329], [1.402, 0.26, 2.708], [6.047, 9.208, 5.079], [2.025, 8.96, 8.301], [5.684, 8.679, 3.773], [6.126, 7.36, 3.513], [0.96, 5.229, 1.595], [2.221, 2.795, 6.181], [4.765, 0.213, 2.926], [3.098, 5.824, 0.026], [3.716, 4.64, 8.522], [3.262, 3.987, 6.191], [5.506, 1.571, 7.947], [0.216, 3.12, 7.719], [2.015, 3.705, 0.421], [5.458, 5.722, 5.284], [0.401, 5.085, 3.012], [0.978, 2.554, 2.061], [0.64, 7.933, 4.885], [8.39, 8.005, 2.012], [3.468, 4.38, 4.879], [1.183, 4.782, 4.257], [1.28, 0.795, 7.546], [3.167, 2.23, 8.376], [4.898, 3.827, 8.895], [7.225, 3.373, 8.735], [1.285, 7.612, 8.356], [2.44, 3.998, 3.939], [8.789, 1.348, 3.823], [2.225, 0.157, 0.335], [2.946, 7.15, 3.427], [9.13, 8.14, 6.174], [8.198, 3.77, 7.765], [4.943, 5.841, 6.669], [6.685, 5.772, 0.048], [0.294, 4.243, 5.323], [0.518, 7.316, 0.227], [0.9, 5.396, 8.398], [2.653, 3.606, 8.533], [3.362, 8.74, 7.397], [0.225, 8.209, 1.129], [1.208, 3.955, 8.484], [6.583, 2.776, 3.471], [0.179, 5.893, 0.4], [2.937, 1.449, 0.476], [7.925, 6.492, 2.121], [1.092, 0.033, 1.247], [6.781, 1.857, 8.699], [6.639, 6.567, 4.738], [6.18, 4.326, 9.086], [8.11, 5.091, 6.994], [8.311, 4.795, 5.484], [6.675, 4.004, 2.642], [5.957, 6.839, 0.929], [1.434, 9.111, 5.335], [4.603, 2.54, 8.362], [3.985, 4.799, 7.082], [2.535, 1.627, 7.11], [7.748, 1.713, 1.589]], "Si": [[6.738, 3.226, 5.384], [7.944, 3.839, 1.341], [4.765, 2.021, 3.609], [6.939, 8.585, 0.919], [4.779, 0.817, 1.15], [4.138, 7.163, 0.877], [1.907, 6.54, 4.787], [7.217, 8.043, 5.814], [2.383, 2.174, 4.407], [8.728, 1.793, 5.614], [6.603, 6.103, 7.565], [7.983, 0.986, 7.644], [0.069, 1.536, 0.793], [3.034, 8.962, 3.374], [3.322, 3.909, 2.345], [5.212, 1.248, 5.989], [4.89, 9.01, 8.441], [9.216, 8.839, 3.468], [7.056, 8.301, 8.059], [3.192, 6.906, 6.77]]}}, "structure_relaxed_by_dft": {"cubic_cell_side_angstrom": 9.342, "positions_angstrom": {"C": [[2.735, 0.237, 5.053], [0.247, 7.24, 7.249], [4.505, 5.249, 2.953], [2.293, 2.575, 1.312], [6.403, 6.53, 2.304], [0.249, 1.638, 8.309], [5.877, 5.151, 2.531], [6.579, 1.302, 0.785], [3.823, 6.549, 2.626], [0.91, 1.659, 3.258], [8.533, 5.855, 3.275], [2.151, 6.328, 8.262], [0.723, 3.125, 6.215], [4.515, 5.051, 4.393], [7.918, 5.773, 4.465], [2.338, 4.966, 1.103], [3.441, 0.575, 6.368], [8.053, 5.695, 0.787], [9.291, 5.923, 7.392], [7.624, 1.882, 3.022], [0.268, 3.919, 2.047], [0.603, 0.191, 6.356], [1.39, 0.277, 2.71], [6.1, 9.219, 5.079], [2.059, 8.934, 8.304], [5.723, 8.662, 3.779], [6.124, 7.334, 3.547], [0.951, 5.231, 1.589], [2.229, 2.77, 6.186], [4.774, 0.19, 2.91], [3.091, 5.824, 0.011], [3.709, 4.638, 8.528], [3.257, 3.96, 6.192], [5.527, 1.596, 7.912], [0.209, 3.109, 7.735], [1.998, 3.696, 0.405], [5.593, 5.442, 5.279], [0.407, 5.116, 3.007], [0.956, 2.564, 2.06], [0.626, 7.948, 4.893], [8.401, 8.023, 2.006], [3.457, 4.364, 4.862], [1.174, 4.78, 4.265], [1.306, 0.77, 7.574], [3.181, 2.215, 8.38], [4.905, 3.842, 8.883], [7.247, 3.388, 8.806], [1.318, 7.594, 8.352], [2.404, 3.981, 3.937], [8.746, 1.382, 3.847], [2.271, 0.114, 0.362], [2.885, 7.135, 3.39], [9.127, 8.148, 6.188], [8.19, 3.761, 7.764], [4.94, 5.785, 6.634], [6.673, 5.851, 0.053], [0.289, 4.194, 5.31], [0.558, 7.306, 0.239], [0.902, 5.386, 8.378], [2.655, 3.591, 8.532], [3.392, 8.737, 7.401], [0.249, 8.205, 1.129], [1.208, 3.948, 8.465], [6.513, 2.841, 3.464], [0.183, 5.902, 0.401], [2.969, 1.435, 0.47], [7.917, 6.539, 2.12], [1.09, 0.048, 1.241], [6.789, 1.895, 8.714], [6.656, 6.514, 4.743], [6.172, 4.375, 9.098], [8.122, 5.068, 6.997], [8.293, 4.737, 5.452], [6.614, 4.018, 2.586], [5.937, 6.931, 0.923], [1.463, 9.089, 5.342], [4.613, 2.564, 8.323], [3.976, 4.751, 7.081], [2.551, 1.606, 7.114], [7.722, 1.676, 1.628]], "Si": [[6.638, 3.55, 5.315], [7.928, 3.896, 1.329], [4.732, 1.986, 3.641], [6.95, 8.619, 0.926], [4.797, 0.79, 1.133], [4.074, 7.218, 0.895], [1.921, 6.547, 4.82], [7.201, 8.028, 5.825], [2.364, 2.17, 4.39], [8.837, 1.68, 5.651], [6.58, 6.072, 7.552], [7.96, 1.04, 7.633], [0.054, 1.527, 0.811], [3.026, 8.947, 3.34], [3.276, 3.914, 2.335], [5.206, 1.284, 5.92], [4.941, 9.11, 8.391], [9.207, 8.855, 3.466], [7.084, 8.314, 8.076], [3.24, 6.906, 6.75]]}}, "run_times": ["melt and quenches on learned NEPs in LAMMPS, and an anneal on PET-MAD-S 1.6, 6 runs (100 atoms): 3,982 to 4,100 s each on 4 vCPUs (AMD EPYC).", "r²SCAN+rVV10 relaxation in VASP, 6 runs (100 atoms): 310 to 486 s each on 16 vCPUs (AMD EPYC, Intel Xeon).", "r²SCAN response to a field in VASP (100 atoms): 2,309 s on 16 vCPUs (AMD EPYC).", "r²SCAN+rVV10 force constants in VASP (100 atoms): 752 s on 16 vCPUs (AMD EPYC).", "r²SCAN+rVV10 elastic constants in VASP, 6 runs (100 atoms): 404 to 955 s each on 16 vCPUs (AMD EPYC, Intel Xeon).", "HSE06 levels in VASP, 4 runs (100 atoms): 43 to 228 s each on 16 vCPUs (AMD EPYC, Intel Xeon).", "r²SCAN optical spectrum in VASP, 4 runs (100 atoms): 189 to 366 s each on 16 vCPUs (AMD EPYC).", "r²SCAN response to a field in VASP, with no result, 3 runs: 43 to 49 s each on 16 vCPUs (AMD EPYC)."]}